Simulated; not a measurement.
{"formula": "K3DyAs2S8", "space_group": "C2/c", "property": "surface energy and band edges", "of": {"face": "(0 1 0)", "termination": "half a plane of K, with KS2 at 0.14 Å beneath it as cut"}, "method": {"name": "r²SCAN+rVV10 on a slab, with HSE06 for the band edges that are marked so", "program": "our DFT code", "known_error": "In our tests on ten faces, ionisation energies were on average 0.4 eV off in HSE06 and 0.8 in r²SCAN, and up to 1.1 and 1.7 too low (MgO), and seven faces' affinities 0.3 and 0.4 eV off on average, and up to 0.9 and 1.2; the surface energy is untested."}, "notes": ["The cut leaves half of one plane on each side, and a face that ends in a whole plane can have very different values.", "The cut breaks 19.9 K–S (3.12 to 3.72 Å) bonds per nm², for the two new faces together.", "The band edges leave out the 4f levels of Dy, which may really lie in the gap and set the ionisation energy or the affinity.", "The slab is bare and stoichiometric. A learned potential (PET-OMat) chose its cut and starting positions, from which r²SCAN+rVV10 relaxed it, with its middle held. A reconstruction may have been missed.", "The remaining notes are on the crystal's structure and ground state.", "Dy is calculated as trivalent, with its 4f electrons held in the core, so their moment and levels are left out. Its PAW file is pslibrary's, regenerated with an added f projector that was set by agreement with VASP.", "The gap in r²SCAN+rVV10 is usually too narrow, but the 4f levels that are left out, above all Pr's and Tb's, can really lie inside a wide gap, and make the real one narrower still."], "structure": {"cell": {"a": 10.313, "b": 18.511, "c": 8.742, "beta": 116.7}, "sites": [["K", "4a", 0, 0, 0], ["K", "4e", 0, 0.236, 0.25], ["K", "4e", 0, 0.4938, 0.25], ["Dy", "4e", 0, 0.7436, 0.25], ["As", "8f", 0.2193, 0.3778, 0.1012], ["S", "8f", 0.0129, 0.3559, 0.5219], ["S", "8f", 0.1793, 0.176, 0.6512], ["S", "8f", 0.2004, 0.1732, 0.064], ["S", "8f", 0.2464, 0.0085, 0.8741]], "relaxed_in": "r²SCAN+rVV10", "starting_structure": "a calculated one from the Materials Project", "slab": {"atoms": 84, "thickness_A": 27.8, "surface_cell": {"a": 8.74, "b": 10.09, "gamma": 114.0}}}, "values": {"surface_energy_J_per_m2": 0.33, "ionisation_energy_eV": 4.78, "electron_affinity_eV": 2.77, "ionisation_energy_hse06_eV": 5.21, "electron_affinity_hse06_eV": 2.45, "gap_at_face_eV": 2.01, "tensile_surface_stress_averaged_over_directions_N_per_m": 0.2, "outer_atoms_move_out_from_slab_middle_A": {"K": -0.58}}, "ground_state": {"method": "r²SCAN+rVV10", "program": "our DFT code", "energy_above_hull_meV_per_atom": 0, "magnetic_order_without_4f_moments": "none"}, "notes_on_the_results": {"notes": ["Another cut of this face gives 0.33 J/m²."]}, "run_times": {"this_property": ["The learned potential PET-OMat, first guess at the structure, which DFT may not use (28 atoms): 15 s on 4 vCPUs (AMD EPYC).", "The learned potential PET-OMat, screening and relaxations of candidate slabs, 5 runs: from 2.0 min (at most 128 atoms, 1 face) to 14 min (at most 128 atoms, 14 faces) on 16 vCPUs, summing to 28 min.", "Our DFT code, r²SCAN+rVV10 relaxation in a fixed cell, 10 runs (cell with vacuum): from 34 s (56 atoms, 4 k-points, 6 steps) to 4.6 min (168 atoms, 2 k-points, 7 steps) on 16 vCPUs (AMD EPYC), summing to 19 min.", "Our DFT code, r²SCAN+rVV10 single point, 19 runs: from 9 s (28 atoms, 18 k-points) to 2.6 min (168 atoms, 4 k-points, cell with vacuum) on 16 vCPUs (AMD EPYC), summing to 13 min.", "Our DFT code, r²SCAN+rVV10 single point with band energies, 6 runs: from 11 s (28 atoms, 20 k-points, bands at 1 k-point) to 4.6 min (168 atoms, 4 k-points, bands at 10 k-points, cell with vacuum) on 16 vCPUs (AMD EPYC), summing to 14 min.", "Our DFT code, r²SCAN+rVV10 single point with band energies (28 atoms, 12 k-points, bands at 1 k-point): 20 s on 4 vCPUs (AMD EPYC).", "Our DFT code, HSE06 single point, 3 runs: from 2.3 min (28 atoms, 12 k-points) to 3.3 h (112 atoms, 2 k-points, cell with vacuum) on 32 vCPUs, summing to 3.8 h.", "Our DFT code, HSE06 single point, 2 runs (56 atoms, 4 k-points, cell with vacuum): 1.7 to 1.8 h each on 16 vCPUs (AMD EPYC).", "Our DFT code, HSE06 single point, out of memory (112 atoms, 2 k-points, cell with vacuum): 14 s on 16 vCPUs (AMD EPYC).", "Together these used 198 vCPU-hours.", "These runs were for 5 cuts of its faces together."]}}